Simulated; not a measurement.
{"material": "amorphous SiO₂/largely crystalline HfO₂ with an oxide layer of 50% Al and 50% Sn", "family": "dipole layers between amorphous silica and largely crystalline hafnia", "design": {"dopant": "Al", "codopant": "Sn", "share": 50}, "added_cations_1e14_per_cm2": {"Al": 3.63, "Sn": 3.63}, "method": "Learned potentials made this structure. NEP89 quenched the two films, and PET-MAD relaxed them, and then, with every mass set to 25 u, melted the middle of the stack at 5000 K, held it at 3200 K for 4.5 ps, cooled it to 1400 K in 9 ps and then to 100 K, and relaxed it. r²SCAN at 500 eV (PAW, Γ point, dipole correction) then relaxed it for up to 12 steps, towards 0.12 eV/Å. Atoms tagged 0 stayed where the potentials put them, and those tagged 2 moved as one body. The undoped stacks' and crystalline oxides' values were calculated beforehand in the DFT code, with the same PAW files. A threshold shift is the vacuum step of a blank, which is the same stack with a layer of HfO₂, less this stack's.", "check_against_measurements": "This method missed its check: for six elements, differences between mean shifts were 0.32 V off, where 0.25 was allowed and predicting no change gives 0.44. That supports a large change's direction, and not its size. The other quantities are unchecked. Measured with Al alone, in other stacks: +40 mV for each 10¹⁴/cm² (Suarez-Segovia et al., IEEE Electron Device Letters), and +0.12 V for 0.56 nm of its oxide (Zheng et al., IEEE Transactions on Electron Devices, 2022). No measured shift was compared for Sn.", "limits": "There is no silicon channel, gate metal or fixed charge, and the layer was put at the interface by hand. The potentials have no explicit long-range electrostatics. PET-MAD's energies favour large dipoles more than r²SCAN's do, so it probably exaggerates differences between layers. The slab's free faces can set its gap. The melt's height is fixed by an assumed volume for each oxide, which the added thickness mostly repeats.", "note": "This is one small glass. Its step scatters from glass to glass by 0.6 to 1.2 V, depending on the layer, so only the mean of many is a prediction. A state's shares are as the DFT code divides it among the atoms, and another division would give other shares.", "zero_of_the_shifts": "The blank only adds HfO₂ to HfO₂, which should shift nothing, yet its vacuum step lies 0.26 ± 0.05 V from that of the stack with no layer, for an unknown cause. So the zero of these shifts is unsure by about that much, and those from the blank were mostly more negative than the measured ones.", "threshold_shift_of_all_cells_V": {"mean": 0.034, "standard_error": 0.079, "cells": 118, "mean_from_the_stack_with_no_layer": 0.298}, "r2SCAN": {"vacuum_step_hafnia_less_silica_eV": -1.24, "slab_gap_eV": 2.44, "highest_filled_state_shares": {"O": 0.95, "Si": 0.0, "Hf": 0.05, "Al": 0.0, "Sn": 0.0}, "lowest_empty_state_shares": {"O": 0.55, "Si": 0.02, "Hf": 0.06, "Al": 0.01, "Sn": 0.36}, "threshold_shift_V": -0.622, "largest_force_left_eV_per_angstrom": 0.104, "dopants": {"Al": {"effective_coordination_number": 4.12, "oxygen_bond_angstrom": 1.789, "share_of_its_oxygens_on_Si": 0.47, "share_of_its_oxygens_on_Hf": 0.6}, "Sn": {"effective_coordination_number": 4.81, "oxygen_bond_angstrom": 2.031, "share_of_its_oxygens_on_Si": 0.35, "share_of_its_oxygens_on_Hf": 0.71}}, "Si_O_Si_bridges": 40, "oxygens_on_one_Si": 16, "O_O_bonds": 0}, "structure_from_the_learned_potentials": {"cell_angstrom": [10.5, 10.5, 28.0], "elements": "O O O O Si O Si O O O O O Si O O Si Si Si O Si Si O O O Si O Si O O Si O O O Si O O O O O Si Si O O Si O O O O O Si Si O O O O O O Si Si O Si O O O Si Si O O Si O O Si O Hf Hf O O O O O O O O O O O O Hf O O Hf Hf O O O Hf Hf O O Hf O Hf Hf O Hf Hf Hf Hf O O Hf O Hf O O O O O O O O O O Hf O O O O Hf Hf Hf Hf O O O O Hf O Hf O O Hf O O Al O Al O O O O O O O Al Al O O O O Sn Sn O Sn O Sn", "tags": "0100111100100001010001101111000100100000111011001000101111110001101011012121122222111221122212221112111211211122221211112111212221121222222121111111111111111111111111", "positions_angstrom": [[7.958, 3.794, 7.467], [4.924, 5.978, 9.866], [5.118, 6.359, 5.166], [9.864, 5.05, 5.916], [2.895, 9.706, 9.373], [0.853, 2.841, 9.617], [3.786, 4.936, 10.417], [2.366, 0.123, 12.701], [9.252, 0.925, 7.618], [0.346, 1.408, 5.485], [6.652, 1.962, 11.845], [6.62, 9.999, 7.48], [1.799, 3.466, 8.429], [5.679, 4.941, 7.255], [5.818, 0.955, 5.307], [9.94, 7.949, 12.114], [1.825, 1.175, 6.162], [1.434, 5.701, 12.289], [1.164, 7.209, 6.373], [4.845, 2.131, 5.858], [5.746, 4.946, 5.623], [6.419, 3.256, 9.507], [4.817, 9.945, 11.979], [1.703, 10.051, 6.168], [0.868, 1.298, 10.19], [2.094, 5.252, 13.696], [6.259, 6.867, 10.159], [7.531, 6.515, 9.201], [5.318, 7.782, 7.496], [0.31, 5.913, 6.947], [3.46, 8.271, 5.822], [4.524, 4.144, 11.665], [8.858, 8.914, 8.647], [5.643, 9.071, 8.429], [2.875, 8.835, 10.74], [2.117, 8.838, 8.247], [7.311, 4.863, 5.158], [4.976, 3.59, 5.106], [1.847, 2.175, 7.45], [2.095, 8.552, 6.648], [8.937, 7.35, 9.123], [2.447, 10.213, 15.346], [7.709, 0.76, 9.739], [9.296, 1.217, 5.988], [0.826, 7.206, 12.444], [3.183, 3.976, 9.216], [4.357, 10.012, 8.747], [9.771, 6.56, 7.973], [6.082, 8.465, 9.845], [6.4, 3.652, 7.939], [5.002, 7.804, 5.896], [8.697, 2.614, 5.412], [9.456, 7.379, 10.674], [8.28, 0.032, 5.439], [10.318, 0.2, 9.706], [3.212, 8.288, 13.356], [2.541, 5.721, 11.089], [8.923, 0.035, 8.916], [3.299, 9.382, 12.202], [9.99, 9.52, 12.212], [6.719, 10.214, 5.843], [3.318, 1.574, 5.585], [5.481, 2.404, 7.368], [0.388, 1.611, 11.727], [1.827, 0.674, 14.124], [8.514, 4.124, 5.97], [2.305, 0.658, 9.816], [6.064, 8.851, 5.218], [7.37, 2.256, 10.42], [0.988, 7.828, 15.417], [1.253, 4.799, 7.68], [5.27, 4.273, 13.08], [6.641, 2.313, 21.07], [9.109, 9.241, 18.795], [8.106, 2.311, 22.463], [7.662, 9.141, 15.993], [8.149, 0.615, 18.319], [1.388, 5.813, 21.073], [1.388, 9.318, 21.07], [1.391, 2.316, 21.08], [9.364, 9.326, 20.872], [4.152, 7.567, 22.829], [6.046, 8.126, 14.114], [8.919, 7.483, 13.461], [0.418, 2.489, 17.264], [6.958, 4.059, 22.892], [4.115, 9.328, 20.874], [1.184, 0.498, 17.285], [7.555, 6.512, 15.553], [4.15, 4.065, 22.84], [5.528, 7.562, 21.363], [8.111, 5.81, 22.462], [9.705, 6.614, 16.892], [1.713, 7.566, 22.882], [9.366, 2.314, 20.881], [5.522, 0.564, 21.362], [4.131, 2.083, 15.547], [10.21, 9.353, 17.021], [6.969, 4.429, 13.126], [0.272, 0.566, 21.365], [4.889, 0.492, 19.289], [6.891, 0.559, 16.701], [4.061, 9.153, 18.792], [6.964, 7.561, 22.888], [4.325, 5.72, 18.805], [7.334, 2.3, 13.777], [8.111, 9.315, 22.459], [4.286, 2.395, 18.744], [7.873, 7.734, 18.493], [2.237, 9.368, 17.906], [2.86, 5.813, 22.459], [6.638, 9.313, 21.073], [2.859, 2.315, 22.467], [9.398, 4.065, 22.836], [0.176, 0.563, 19.086], [1.706, 0.563, 22.891], [2.449, 2.106, 14.473], [1.642, 5.42, 16.811], [0.102, 7.823, 19.207], [2.934, 1.544, 17.371], [9.398, 0.563, 22.837], [2.951, 4.011, 18.709], [2.855, 7.062, 18.572], [5.853, 7.807, 16.153], [6.955, 0.564, 22.888], [7.835, 1.892, 15.671], [4.148, 0.566, 22.836], [1.71, 4.067, 22.894], [0.276, 7.566, 21.36], [7.928, 5.914, 17.622], [1.162, 7.436, 17.577], [0.274, 4.063, 21.368], [8.241, 4.021, 18.103], [9.365, 5.816, 20.876], [9.402, 7.567, 22.829], [4.118, 5.811, 20.876], [2.859, 9.318, 22.457], [4.115, 2.318, 20.881], [5.523, 4.06, 21.367], [5.428, 4.023, 19.262], [6.639, 5.809, 21.077], [9.39, 2.519, 18.683], [5.203, 7.576, 19.325], [3.938, 3.953, 16.148], [9.962, 3.206, 11.76], [3.7, 7.403, 15.827], [2.547, 8.489, 14.925], [5.594, 0.569, 14.847], [0.24, 4.699, 11.953], [5.806, 6.117, 17.318], [6.642, 6.826, 11.709], [8.745, 3.061, 10.561], [5.202, 2.922, 13.967], [0.247, 0.519, 14.373], [1.387, 3.975, 17.885], [9.735, 0.628, 12.921], [5.499, 1.961, 17.15], [7.957, 0.255, 13.379], [0.22, 3.973, 19.238], [9.193, 2.482, 13.198], [9.373, 8.065, 15.508], [3.128, 5.492, 15.289], [5.323, 9.399, 17.178], [7.074, 6.426, 13.55], [4.921, 5.598, 13.976], [6.188, 9.94, 13.305]]}, "structure_after_r2SCAN": {"cell_angstrom": [10.5, 10.5, 28.0], "elements": "O O O O Si O Si O O O O O Si O O Si Si Si O Si Si O O O Si O Si O O Si O O O Si O O O O O Si Si O O Si O O O O O Si Si O O O O O O Si Si O Si O O O Si Si O O Si O O Si O Hf Hf O O O O O O O O O O O O Hf O O Hf Hf O O O Hf Hf O O Hf O Hf Hf O Hf Hf Hf Hf O O Hf O Hf O O O O O O O O O O Hf O O O O Hf Hf Hf Hf O O O O Hf O Hf O O Hf O O Al O Al O O O O O O O Al Al O O O O Sn Sn O Sn O Sn", "tags": "0100111100100001010001101111000100100000111011001000101111110001101011012121122222111221122212221112111211211122221211112111212221121222222121111111111111111111111111", "positions_angstrom": [[7.958, 3.794, 7.467], [4.965, 5.942, 9.87], [5.118, 6.359, 5.166], [9.864, 5.05, 5.916], [2.908, 9.686, 9.369], [0.873, 2.831, 9.625], [3.843, 4.872, 10.404], [2.47, 0.027, 12.657], [9.252, 0.925, 7.618], [0.346, 1.408, 5.485], [6.699, 1.895, 11.835], [6.62, 9.999, 7.48], [1.799, 3.466, 8.429], [5.679, 4.941, 7.255], [5.818, 0.955, 5.307], [10.062, 7.9, 12.086], [1.825, 1.175, 6.162], [1.505, 5.618, 12.299], [1.164, 7.209, 6.373], [4.845, 2.131, 5.858], [5.746, 4.946, 5.623], [6.455, 3.245, 9.508], [4.926, 9.892, 11.938], [1.703, 10.051, 6.168], [0.891, 1.283, 10.183], [2.173, 5.168, 13.697], [6.285, 6.855, 10.15], [7.563, 6.507, 9.205], [5.318, 7.782, 7.496], [0.31, 5.913, 6.947], [3.46, 8.271, 5.822], [4.604, 4.066, 11.629], [8.858, 8.914, 8.647], [5.643, 9.071, 8.429], [2.95, 8.781, 10.706], [2.117, 8.838, 8.247], [7.311, 4.863, 5.158], [4.976, 3.59, 5.106], [1.847, 2.175, 7.45], [2.095, 8.552, 6.648], [8.959, 7.353, 9.122], [2.627, 10.109, 15.28], [7.702, 0.737, 9.714], [9.296, 1.217, 5.988], [0.938, 7.14, 12.412], [3.213, 3.946, 9.189], [4.357, 10.012, 8.747], [9.771, 6.56, 7.973], [6.092, 8.45, 9.834], [6.4, 3.652, 7.939], [5.002, 7.804, 5.896], [8.697, 2.614, 5.412], [9.539, 7.366, 10.649], [8.28, 0.032, 5.439], [10.314, 0.204, 9.716], [3.376, 8.19, 13.295], [2.593, 5.624, 11.09], [8.929, 0.03, 8.911], [3.42, 9.302, 12.159], [10.151, 9.464, 12.229], [6.719, 10.214, 5.843], [3.318, 1.574, 5.585], [5.481, 2.404, 7.368], [0.474, 1.575, 11.735], [1.977, 0.587, 14.088], [8.514, 4.124, 5.97], [2.311, 0.627, 9.805], [6.064, 8.851, 5.218], [7.398, 2.223, 10.41], [1.167, 7.735, 15.352], [1.253, 4.799, 7.68], [5.392, 4.192, 13.022], [6.828, 2.172, 20.998], [9.288, 9.111, 18.736], [8.292, 2.169, 22.391], [7.838, 9.03, 15.922], [8.326, 0.487, 18.258], [1.574, 5.672, 21.001], [1.575, 9.176, 20.998], [1.577, 2.175, 21.008], [9.55, 9.185, 20.8], [4.338, 7.426, 22.757], [6.186, 8.044, 14.091], [9.045, 7.408, 13.413], [0.596, 2.361, 17.19], [7.145, 3.917, 22.82], [4.302, 9.186, 20.802], [1.353, 0.376, 17.208], [7.711, 6.382, 15.469], [4.337, 3.924, 22.768], [5.714, 7.42, 21.291], [8.297, 5.669, 22.39], [9.88, 6.483, 16.782], [1.9, 7.424, 22.81], [9.553, 2.173, 20.809], [5.708, 0.422, 21.29], [4.294, 1.98, 15.506], [10.376, 9.234, 16.956], [7.086, 4.366, 13.046], [0.459, 0.425, 21.293], [5.095, 0.351, 19.216], [7.065, 0.428, 16.662], [4.24, 9.014, 18.728], [7.15, 7.42, 22.816], [4.503, 5.579, 18.732], [7.417, 2.182, 13.759], [8.297, 9.173, 22.387], [4.468, 2.26, 18.685], [8.054, 7.614, 18.374], [2.418, 9.245, 17.824], [3.047, 5.672, 22.387], [6.824, 9.171, 21.001], [3.045, 2.173, 22.395], [9.584, 3.924, 22.764], [0.365, 0.427, 19.015], [1.893, 0.422, 22.819], [2.616, 2.01, 14.428], [1.819, 5.299, 16.761], [0.281, 7.688, 19.126], [3.102, 1.427, 17.32], [9.584, 0.421, 22.765], [3.128, 3.88, 18.651], [3.045, 6.946, 18.506], [6.03, 7.686, 16.126], [7.142, 0.422, 22.816], [7.993, 1.764, 15.631], [4.335, 0.425, 22.764], [1.896, 3.926, 22.822], [0.462, 7.425, 21.288], [8.115, 5.769, 17.523], [1.352, 7.321, 17.509], [0.461, 3.921, 21.296], [8.44, 3.895, 18.046], [9.552, 5.675, 20.804], [9.589, 7.426, 22.757], [4.304, 5.67, 20.804], [3.046, 9.176, 22.385], [4.302, 2.177, 20.809], [5.709, 3.918, 21.295], [5.608, 3.888, 19.187], [6.826, 5.668, 21.005], [9.58, 2.386, 18.614], [5.391, 7.447, 19.238], [4.1, 3.851, 16.112], [10.012, 3.149, 11.769], [3.872, 7.29, 15.776], [2.732, 8.38, 14.87], [5.774, 0.496, 14.757], [0.28, 4.644, 11.991], [6.0, 5.971, 17.25], [6.698, 6.84, 11.695], [8.788, 2.998, 10.58], [5.337, 2.861, 13.938], [0.402, 0.456, 14.381], [1.572, 3.838, 17.818], [9.868, 0.57, 12.94], [5.665, 1.831, 17.083], [8.08, 0.163, 13.299], [0.412, 3.828, 19.173], [9.28, 2.403, 13.207], [9.554, 7.966, 15.446], [3.285, 5.38, 15.242], [5.475, 9.294, 17.091], [7.194, 6.347, 13.494], [5.031, 5.51, 13.922], [6.322, 9.829, 13.23]]}, "run_times": ["melt and quench of 2 cells with the learned potential PET-MAD, 64 runs (166 atoms): 2,218 to 4,771 s each on 4 vCPUs (AMD EPYC, Intel Xeon).", "r²SCAN relaxation, 128 runs (166 atoms): 93 to 1,556 s each on 16 vCPUs (AMD EPYC, Intel Xeon).", "HSE06 single point, 4 runs (166 atoms): 420 to 564 s each on 16 vCPUs (AMD EPYC)."]}